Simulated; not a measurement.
{"material": "amorphous Zr₅₀Ti₃₃Bi₁₇ oxide", "nominal_atomic_percent": {"Bi": 5.83, "O": 65.69, "Ti": 11.32, "Zr": 17.15}, "how_its_cells_were_made": "The learned potential PET-MAD-S 1.6 cooled 6 melts of about 100 atoms (starting temperature 3500 to 4200 K) at 78 to 250 K/ps, with its pressure corrected to DFT's, to 45% of their starting temperature, and then to 300 K in a few ps. VASP, in r²SCAN+rVV10 without spin, then relaxed each glass's atoms and volume at 0 K. Springs kept the hot anions from pairing. So fast a quench leaves more disorder than a real glass has, and the composition may really crystallise or unmix.", "cells": 6, "density": {"method": "The volume that VASP's r²SCAN+rVV10 gave after the learned potential's quench.", "known_error": "It was 4% from the measured density (root mean square) in 45 oxide glasses and dense films.", "g_per_cm3": 5.76}, "thermal_conductivity": {"method": "Calculated by the harmonic theory of Allen and Feldman, in r²SCAN+rVV10 without spin, by our plane-wave PAW DFT code. That relaxed each cell's atoms again at its volume, to 0.003 eV/Å, and found its force constants by perturbation theory, at 500 eV and Γ. They were interpolated to 4×4×4 wavevectors, with the long-ranged forces of the Born charges. A mode's diffusivity sums its couplings to the others by the heat flux, and we gave that sum's delta function a Gaussian's standard deviation of 1.1 to 1.2 meV, which is four spacings of the lower half of the modes. The modes have Bose–Einstein statistics, and the structure is frozen at every temperature. Anharmonicity, the long free paths of sound waves, any electrons' heat and a film's interfaces are left out.", "known_error": "It usually reads low, and it failed its check on films. For about 55 bulk oxide glasses at room temperature, it gave a median 0.8 of the measured value, and 0.65 to 1.1 for eight in ten. About a quarter of those were measured as diffusivities, which we multiplied by our own heat capacities. For 19 oxide and nitride films the median was 0.8 too, but that range was 0.5 to 1.6, and it predicted the changes between one laboratory's films no better than assuming none. In–Zn and In–Ga–Zn oxides read 0.45 to 0.75, and no oxide of Hf or Zr could be checked. Other temperatures are nearly unchecked, and the cold values can be much lower still, as Si₃N₄'s was at 100 K.", "numerical_tests": "In tests on three to fourteen oxide cells each, other k-points, a higher cutoff or HSE06 moved the value at 300 K by under 2%. Twice the atoms moved Al₂O₃'s by 2%, and SiO₂'s by −1 ± 8%. VASP's force constants, with our own sum, agreed within 3% in two cells.", "cautions": ["Some of these results are doubtful; see the notes after them."], "at_300_k_w_per_m_k": 0.922, "its_standard_error_over_the_cells": 0.02, "by_cell_at_300_k_w_per_m_k": {"1": 0.88, "2": 0.866, "3": 0.914, "4": 0.934, "5": 0.927, "6": 1.01}, "thermal_diffusivity_at_300_k_mm2_per_s": 0.372, "by_temperature_w_per_m_k": {"100 K": 0.422, "150 K": 0.613, "200 K": 0.752, "250 K": 0.852, "300 K": 0.922, "400 K": 1.01, "500 K": 1.06, "600 K": 1.09}, "notes_on_the_results": {"cautions": ["In cell 4, some interpolated modes away from Γ are imaginary, and are left out."]}}, "minimum_thermal_conductivity": {"method": "Cahill and Pohl's formula, for comparison, with the speeds of sound from Voigt's averages of VASP's r²SCAN+rVV10 elastic constants. For those a learned potential proposed how the ions follow a strain.", "known_error": "For about 75 oxides and nitrides, the value at 300 K was a median 1.0 times the measured one, and 0.7 to 1.6 for eight in ten. Such cells' Young's moduli average about a fifth under the measured ones, so the speeds are probably a tenth low.", "longitudinal_and_transverse_speeds_km_per_s": [5.25, 2.71], "at_300_k_w_per_m_k": 0.97, "at_high_temperature_w_per_m_k": 1.1}, "thermodynamics": {"method": "Our harmonic sums over the same r²SCAN+rVV10 modes of our DFT code, at constant volume.", "known_error": "They weren't checked against measurements. They leave out anharmonicity, expansion, the glass transition and the configurational entropy.", "heat_capacity_j_per_g_k": {"100 K": 0.173, "150 K": 0.267, "200 K": 0.339, "250 K": 0.392, "300 K": 0.431, "400 K": 0.479, "500 K": 0.507, "600 K": 0.523}, "vibrational_entropy_at_300_k_j_per_k_and_mole_of_atoms": 19.8, "zero_point_energy_mev_per_atom": 67.3}, "vibrations": {"method": "Our sums over the same harmonic r²SCAN+rVV10 modes and Allen–Feldman diffusivities of our DFT code, with the cells pooled. A participation ratio is 1 where all atoms share a mode's energy equally.", "known_error": "They weren't checked against measurements. In four cells of various glasses, VASP's wavenumbers agreed within about 5 cm⁻¹ (root mean square). So small a cell describes the lowest band poorly, and overstates a localised mode's participation ratio.", "columns": ["per cent of the modes", "their mean diffusivity in mm²/s", "per cent of the conductivity at 300 K", "their mean participation ratio at Γ", "per cent of the infrared intensity at Γ, by the Born charges of every cell"], "by_wavenumber_per_cm": {"0 to 50": [1.9, 0.748, 5.0, 0.11, 0.4], "50 to 100": [7.0, 0.434, 10.6, 0.16, 1.2], "100 to 150": [8.1, 0.437, 12.1, 0.33, 2.2], "150 to 200": [8.9, 0.414, 12.3, 0.38, 4.3], "200 to 250": [8.9, 0.384, 11.0, 0.42, 6.3], "250 to 300": [8.9, 0.365, 9.9, 0.43, 10.6], "300 to 350": [8.0, 0.347, 8.1, 0.43, 11.7], "350 to 400": [7.8, 0.327, 6.9, 0.4, 12.9], "400 to 450": [7.7, 0.323, 6.3, 0.39, 12.8], "450 to 500": [7.2, 0.296, 5.0, 0.37, 10.6], "500 to 550": [6.4, 0.28, 3.8, 0.32, 8.1], "550 to 600": [5.3, 0.3, 3.1, 0.31, 6.2], "600 to 650": [3.4, 0.309, 1.9, 0.31, 4.1], "650 to 700": [3.0, 0.34, 1.6, 0.3, 2.7], "700 to 750": [3.0, 0.328, 1.4, 0.26, 2.5], "750 to 800": [2.5, 0.25, 0.8, 0.18, 1.4], "800 to 850": [1.6, 0.18, 0.3, 0.11, 1.2], "850 to 900": [0.4, 0.077, 0.0, 0.05, 0.4], "900 to 950": [0.1, 0.112, 0.0, 0.02, 0.2]}}, "dielectric_response": {"method": "Perturbation theory in r²SCAN+rVV10 by our DFT code, on a shifted 2×2×2 mesh, with the ions' part from the harmonic modes at Γ. One soft mode can dominate that part in a cell, so these are medians over every cell.", "known_error": "These weren't themselves checked against measurements. In 356 oxide cells both constants were a median 2% above those of a method in VASP, whose static constant erred by about 25% against measured oxides. That one was 1.6 to 1.8 times too high for five of nine films with much La or Zr, and only 0.4 to 0.6 of the four highest measured constants, those of Nb₂O₅, SrTa₂O₆, LaLuO₃ and a bismuth borate.", "electronic_dielectric_constant": 5.12, "static_dielectric_constant": 29.8, "mean_born_charges_e": {"Bi": 4.45, "O": -2.64, "Ti": 4.94, "Zr": 5.32}}, "notes_on_the_results": {"remarks": ["1 of the 6 melts showed Bragg peaks at first, and ended amorphous only when cooled again, faster."]}, "run_times": ["r²SCAN+rVV10 relaxation, perturbation theory with a field and Allen–Feldman sums in our DFT code, 6 runs (99 to 102 atoms): 533 to 730 s each on 16 vCPUs (AMD EPYC)."]}